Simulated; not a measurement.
{"formula": "ScFe2C2", "space_group": "Fddd", "property": "Bader charges", "method": {"name": "r²SCAN, with Bader's analysis of the density", "program": "our DFT code", "known_error": "In our tests on over 100 crystals, our DFT code's and VASP's mean charges of an element differed by 0.01 e in the median, and by about 0.3 e at most, in perchlorates, where our DFT code's match a calculation with all the electrons."}, "notes": ["A Bader charge is not an oxidation state: in a salt it's usually smaller, and in an alloy it also counts how the atoms share the space.", "Our own script averages the atoms' charges, and gives any maximum of the density on a bond between two like atoms of a non-metal or metalloid to those atoms.", "Electrons between the atoms, as in an electride, count as an atom's unless the density has a maximum there.", "The remaining notes are on the crystal's structure and ground state.", "r²SCAN puts the magnetic metals Cr, Fe and Co too low in energy beside many of their compounds, so one that has been made can seem unstable, most of all where that element is among its competing phases."], "caution": "The crystal's structure or ground state is in some doubt; see the notes after the results.", "values": {"mean_charges_e": {"Sc": 1.65, "Fe": 0.49, "C": -1.32}, "mean_basin_volumes_Å3": {"Sc": 10.2, "Fe": 9.7, "C": 10.9}}, "structure": {"origin_choice": 2, "cell": {"a": 6.011, "b": 8.016, "c": 8.549}, "sites": [["Sc", "8a", 0.125, 0.125, 0.125], ["Fe", "16g", 0.125, 0.125, 0.4876], ["C", "16f", 0.125, 0.428, 0.125]], "relaxed_in": "r²SCAN", "starting_structure": "a calculated one from the Alexandria database"}, "ground_state": {"method": "r²SCAN", "program": "our DFT code", "energy_above_hull_meV_per_atom": 124, "magnetic_order": "ferromagnetic", "kind_of_order_is_decided_in_this_method": false}, "notes_on_the_results": {"notes": ["The remaining notes are on the crystal's structure and ground state.", "The magnetic order is undecided, since the lowest states are too close to rank with confidence. DFT often gives a metal weak moments that the real one lacks, so this one's may not be real."]}, "run_times": {"this_property": ["Our DFT code, r²SCAN single point with Bader charges (10 atoms, 768 k-points, spin-polarised): 35 s on 16 vCPUs (AMD EPYC)."]}}